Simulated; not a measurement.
{"material": "amorphous SiO₂/largely crystalline HfO₂ with an oxide layer of 75% La and 25% Nb", "family": "dipole layers between amorphous silica and largely crystalline hafnia", "design": {"dopant": "Nb", "codopant": "La", "share": 75}, "added_cations_1e14_per_cm2": {"La": 5.44, "Nb": 1.81}, "method": "Learned potentials made this structure. NEP89 quenched the two films, and PET-MAD relaxed them, and then, with every mass set to 25 u, melted the middle of the stack at 5000 K, held it at 3200 K for 4.5 ps, cooled it to 1400 K in 9 ps and then to 100 K, and relaxed it. r²SCAN at 500 eV (PAW, Γ point, dipole correction) then relaxed it for up to 12 steps, towards 0.12 eV/Å. Atoms tagged 0 stayed where the potentials put them, and those tagged 2 moved as one body. The undoped stacks' and crystalline oxides' values were calculated beforehand in the DFT code, with the same PAW files. A threshold shift is the vacuum step of a blank, which is the same stack with a layer of HfO₂, less this stack's.", "check_against_measurements": "This method missed its check: for six elements, differences between mean shifts were 0.32 V off, where 0.25 was allowed and predicting no change gives 0.44. That supports a large change's direction, and not its size. The other quantities are unchecked. No measured shift was compared for Nb.", "limits": "There is no silicon channel, gate metal or fixed charge, and the layer was put at the interface by hand. The potentials have no explicit long-range electrostatics. PET-MAD's energies favour large dipoles more than r²SCAN's do, so it probably exaggerates differences between layers. The slab's free faces can set its gap. The melt's height is fixed by an assumed volume for each oxide, which the added thickness mostly repeats.", "note": "This is one small glass. Its step scatters from glass to glass by 0.6 to 1.2 V, depending on the layer, so only the mean of many is a prediction. A state's shares are as the DFT code divides it among the atoms, and another division would give other shares.", "zero_of_the_shifts": "The blank only adds HfO₂ to HfO₂, which should shift nothing, yet its vacuum step lies 0.26 ± 0.05 V from that of the stack with no layer, for an unknown cause. So the zero of these shifts is unsure by about that much, and those from the blank were mostly more negative than the measured ones.", "threshold_shift_of_all_cells_V": {"mean": -0.548, "standard_error": 0.065, "cells": 128, "mean_from_the_stack_with_no_layer": -0.283}, "r2SCAN": {"vacuum_step_hafnia_less_silica_eV": -0.415, "slab_gap_eV": 3.493, "highest_filled_state_shares": {"O": 0.94, "Si": 0.02, "Hf": 0.01, "La": 0.03, "Nb": 0.0}, "lowest_empty_state_shares": {"O": 0.36, "Si": 0.01, "Hf": 0.03, "La": 0.05, "Nb": 0.55}, "threshold_shift_V": -0.951, "largest_force_left_eV_per_angstrom": 0.067, "dopants": {"La": {"effective_coordination_number": 5.7, "oxygen_bond_angstrom": 2.434, "share_of_its_oxygens_on_Si": 0.46, "share_of_its_oxygens_on_Hf": 0.39}, "Nb": {"effective_coordination_number": 5.75, "oxygen_bond_angstrom": 1.97, "share_of_its_oxygens_on_Si": 0.2, "share_of_its_oxygens_on_Hf": 0.3}}, "Si_O_Si_bridges": 42, "oxygens_on_one_Si": 12, "O_O_bonds": 0}, "structure_from_the_learned_potentials": {"cell_angstrom": [10.5, 10.5, 30.0], "elements": "O O O O O Si Si O Si Si Si Si O O O O O O Si O O O Si O Si Si O Si Si O O O O O O Si O O O O Si O O O O Si Si Si O O O Si Si Si O O O O O O O Si O O O Si O O Si Si O O Hf O O O Hf Hf O O O O Hf O O Hf O O Hf O Hf O O O Hf O O O O O Hf Hf O O O O O O O Hf O O O O O O O Hf Hf Hf Hf O O O O O Hf O O Hf Hf O O Hf Hf O O Hf Hf O Hf Hf O O La La O Nb Nb La O O O O La O O La O O O O La O O O", "tags": "0001110111010010110000111011001110100011000101001010110000100111100011111221121121211121112222111222211222222112111211222111222222121121121112211111111111111111111111", "positions_angstrom": [[0.65, 7.372, 8.929], [7.923, 1.244, 9.158], [8.606, 9.774, 6.144], [8.779, 1.771, 15.475], [1.052, 1.058, 11.701], [7.831, 6.6, 10.323], [7.054, 9.508, 6.587], [6.444, 6.682, 11.154], [8.205, 2.796, 9.462], [5.306, 5.77, 11.908], [3.577, 5.791, 7.519], [4.889, 0.27, 14.674], [9.646, 9.429, 8.452], [1.666, 3.479, 5.592], [8.831, 7.85, 10.403], [0.365, 2.667, 7.691], [0.154, 4.124, 12.6], [1.979, 5.436, 11.448], [6.63, 6.561, 7.322], [2.725, 1.775, 7.214], [2.504, 6.864, 6.92], [7.392, 6.573, 8.767], [8.524, 3.117, 16.339], [5.774, 2.016, 12.291], [6.754, 3.225, 11.985], [6.426, 0.661, 8.895], [5.799, 0.302, 10.351], [9.374, 4.037, 11.609], [10.016, 9.482, 6.884], [9.395, 3.806, 5.82], [9.575, 3.073, 10.31], [8.732, 5.418, 11.064], [1.866, 9.259, 12.968], [0.58, 0.2, 6.701], [3.159, 2.017, 16.967], [1.262, 1.297, 7.704], [8.175, 3.65, 8.133], [7.003, 2.709, 5.893], [6.95, 3.337, 10.375], [4.421, 4.855, 10.893], [0.353, 3.848, 6.544], [1.536, 0.612, 9.132], [5.041, 6.431, 7.611], [3.52, 0.988, 11.042], [3.737, 4.37, 6.774], [0.646, 9.958, 12.217], [5.783, 1.675, 6.203], [3.136, 2.977, 6.209], [8.305, 3.182, 12.557], [4.432, 2.27, 5.476], [9.739, 3.37, 17.423], [7.929, 3.869, 6.546], [2.894, 4.651, 10.355], [2.091, 1.471, 10.489], [6.676, 9.743, 8.16], [6.801, 7.912, 6.418], [5.627, 1.62, 7.837], [6.175, 0.134, 5.761], [2.761, 3.759, 13.357], [0.434, 5.36, 7.161], [0.163, 8.031, 6.467], [10.139, 8.449, 9.646], [0.402, 9.2, 10.821], [6.213, 4.597, 12.659], [4.83, 10.283, 13.024], [0.928, 6.899, 7.373], [2.892, 5.455, 8.951], [7.207, 5.324, 6.436], [4.966, 0.726, 11.694], [1.647, 4.863, 12.949], [2.321, 3.096, 10.214], [9.9, 10.239, 13.21], [10.337, 2.585, 19.176], [1.484, 0.195, 22.512], [10.228, 8.3, 24.522], [8.763, 6.69, 18.729], [3.19, 7.908, 19.178], [3.231, 1.611, 22.995], [1.474, 1.247, 18.773], [1.489, 3.811, 18.945], [6.732, 0.242, 24.466], [6.354, 5.856, 16.992], [10.229, 6.86, 22.998], [3.665, 9.958, 15.491], [6.705, 1.357, 20.855], [8.497, 5.621, 20.416], [4.979, 7.974, 22.708], [10.331, 1.355, 20.871], [1.474, 10.453, 20.397], [8.748, 9.367, 17.958], [4.98, 9.448, 24.097], [8.491, 5.446, 22.512], [3.23, 0.242, 24.468], [8.477, 7.972, 22.71], [3.218, 2.667, 19.127], [3.158, 9.305, 20.662], [4.784, 4.561, 15.356], [6.726, 8.3, 24.524], [4.98, 2.726, 22.704], [6.732, 5.491, 24.467], [4.98, 4.197, 24.095], [1.445, 5.311, 20.396], [7.122, 3.038, 17.121], [10.233, 5.491, 24.472], [3.23, 5.492, 24.47], [3.231, 8.302, 24.522], [8.491, 0.194, 22.512], [1.482, 5.444, 22.512], [10.232, 0.24, 24.47], [10.258, 8.065, 18.434], [3.303, 4.125, 20.609], [8.481, 2.723, 22.71], [6.696, 6.578, 20.882], [9.945, 4.152, 20.327], [8.774, 4.443, 15.395], [1.48, 7.973, 22.711], [10.232, 9.382, 20.194], [2.284, 0.186, 16.904], [3.229, 6.862, 22.997], [6.728, 6.862, 22.998], [1.481, 9.447, 24.097], [2.817, 4.565, 16.82], [4.838, 3.952, 18.604], [10.285, 6.599, 20.926], [4.985, 0.199, 22.511], [10.232, 3.05, 24.519], [8.481, 9.446, 24.097], [6.729, 3.052, 24.521], [1.483, 2.723, 22.708], [1.483, 4.196, 24.097], [8.475, 0.026, 20.337], [3.233, 3.051, 24.521], [4.679, 9.194, 18.657], [5.052, 5.226, 20.412], [6.73, 1.613, 22.996], [3.161, 6.638, 20.86], [6.915, 4.176, 20.134], [8.484, 4.196, 24.096], [5.031, 10.41, 20.326], [6.843, 9.411, 20.135], [6.62, 2.563, 18.986], [10.232, 1.61, 22.995], [4.982, 5.447, 22.511], [4.729, 6.518, 18.897], [0.058, 1.897, 14.052], [6.729, 8.025, 18.041], [0.072, 7.579, 16.564], [3.266, 3.267, 15.319], [4.492, 5.51, 17.107], [7.002, 5.854, 14.851], [6.33, 10.49, 15.263], [0.776, 0.319, 15.795], [1.753, 9.245, 18.38], [1.464, 5.976, 14.093], [3.018, 7.869, 14.232], [4.282, 1.803, 14.627], [4.637, 6.645, 13.051], [0.563, 5.307, 16.476], [1.468, 6.619, 18.819], [7.485, 7.862, 15.637], [1.339, 3.252, 15.334], [4.972, 1.393, 18.941], [8.65, 9.777, 15.508], [3.163, 1.382, 20.782], [3.722, 7.12, 16.602], [8.478, 1.57, 19.008]]}, "structure_after_r2SCAN": {"cell_angstrom": [10.5, 10.5, 30.0], "elements": "O O O O O Si Si O Si Si Si Si O O O O O O Si O O O Si O Si Si O Si Si O O O O O O Si O O O O Si O O O O Si Si Si O O O Si Si Si O O O O O O O Si O O O Si O O Si Si O O Hf O O O Hf Hf O O O O Hf O O Hf O O Hf O Hf O O O Hf O O O O O Hf Hf O O O O O O O Hf O O O O O O O Hf Hf Hf Hf O O O O O Hf O O Hf Hf O O Hf Hf O O Hf Hf O Hf Hf O O La La O Nb Nb La O O O O La O O La O O O O La O O O", "tags": "0001110111010010110000111011001110100011000101001010110000100111100011111221121121211121112222111222211222222112111211222111222222121121121112211111111111111111111111", "positions_angstrom": [[0.65, 7.372, 8.929], [7.923, 1.244, 9.158], [8.606, 9.774, 6.144], [8.555, 1.926, 15.323], [0.98, 1.126, 11.653], [7.806, 6.645, 10.312], [7.054, 9.508, 6.587], [6.412, 6.716, 11.12], [8.184, 2.798, 9.456], [5.276, 5.778, 11.846], [3.577, 5.791, 7.519], [4.755, 0.376, 14.655], [9.646, 9.429, 8.452], [1.666, 3.479, 5.592], [8.818, 7.882, 10.403], [0.365, 2.667, 7.691], [0.102, 4.218, 12.521], [1.914, 5.524, 11.347], [6.63, 6.561, 7.322], [2.725, 1.775, 7.214], [2.504, 6.864, 6.92], [7.392, 6.573, 8.767], [8.3, 3.33, 16.091], [5.78, 2.005, 12.279], [6.725, 3.23, 11.95], [6.426, 0.661, 8.895], [5.763, 0.306, 10.334], [9.332, 4.085, 11.549], [10.016, 9.482, 6.884], [9.395, 3.806, 5.82], [9.558, 3.103, 10.274], [8.682, 5.449, 11.016], [1.751, 9.403, 12.978], [0.58, 0.2, 6.701], [2.904, 2.136, 16.734], [1.262, 1.297, 7.704], [8.175, 3.65, 8.133], [7.003, 2.709, 5.893], [6.909, 3.332, 10.336], [4.389, 4.856, 10.86], [0.353, 3.848, 6.544], [1.536, 0.612, 9.132], [5.041, 6.431, 7.611], [3.488, 1.016, 11.049], [3.737, 4.37, 6.774], [0.544, 10.044, 12.173], [5.783, 1.675, 6.203], [3.136, 2.977, 6.209], [8.284, 3.194, 12.486], [4.432, 2.27, 5.476], [9.509, 3.622, 17.164], [7.929, 3.869, 6.546], [2.855, 4.662, 10.346], [2.067, 1.498, 10.482], [6.676, 9.743, 8.16], [6.801, 7.912, 6.418], [5.627, 1.62, 7.837], [6.175, 0.134, 5.761], [2.726, 3.892, 13.186], [0.434, 5.36, 7.161], [0.163, 8.031, 6.467], [10.139, 8.454, 9.646], [0.409, 9.221, 10.797], [6.183, 4.609, 12.594], [4.789, 10.296, 13.019], [0.928, 6.899, 7.373], [2.892, 5.455, 8.951], [7.207, 5.324, 6.436], [4.938, 0.736, 11.688], [1.572, 4.974, 12.853], [2.286, 3.116, 10.192], [9.742, 10.319, 13.078], [10.058, 2.762, 18.901], [1.178, 0.384, 22.205], [9.923, 8.489, 24.215], [8.376, 6.831, 18.455], [2.887, 8.087, 18.911], [2.926, 1.8, 22.688], [1.198, 1.419, 18.496], [1.197, 3.982, 18.677], [6.427, 0.43, 24.159], [6.044, 6.124, 16.743], [9.924, 7.049, 22.691], [3.477, 10.075, 15.38], [6.421, 1.549, 20.534], [8.174, 5.758, 20.127], [4.674, 8.163, 22.401], [10.021, 1.527, 20.561], [1.182, 10.618, 20.127], [8.462, 9.587, 17.962], [4.675, 9.636, 23.79], [8.186, 5.635, 22.205], [2.925, 0.431, 24.161], [8.172, 8.161, 22.403], [2.935, 2.857, 18.84], [2.875, 9.48, 20.409], [4.557, 4.706, 15.177], [6.421, 8.489, 24.218], [4.675, 2.915, 22.398], [6.426, 5.68, 24.16], [4.675, 4.386, 23.788], [1.155, 5.463, 20.113], [6.881, 3.344, 16.848], [9.928, 5.68, 24.165], [2.925, 5.681, 24.163], [2.926, 8.491, 24.215], [8.186, 0.383, 22.205], [1.177, 5.633, 22.206], [9.927, 0.429, 24.163], [9.93, 8.139, 18.398], [3.024, 4.311, 20.312], [8.176, 2.912, 22.403], [6.394, 6.753, 20.587], [9.661, 4.328, 20.056], [8.588, 4.608, 15.094], [1.174, 8.162, 22.404], [9.959, 9.534, 20.044], [2.047, 0.304, 16.746], [2.924, 7.051, 22.69], [6.423, 7.05, 22.691], [1.176, 9.636, 23.79], [2.603, 4.658, 16.639], [4.585, 4.159, 18.329], [9.979, 6.818, 20.559], [4.68, 0.388, 22.204], [9.927, 3.239, 24.212], [8.176, 9.635, 23.79], [6.424, 3.24, 24.214], [1.178, 2.912, 22.401], [1.178, 4.385, 23.79], [8.183, 0.177, 19.97], [2.928, 3.24, 24.214], [4.309, 9.426, 18.347], [4.782, 5.41, 20.139], [6.424, 1.802, 22.689], [2.841, 6.816, 20.568], [6.624, 4.341, 19.863], [8.179, 4.385, 23.789], [4.714, 10.62, 20.041], [6.49, 9.603, 19.876], [6.348, 2.747, 18.688], [9.927, 1.799, 22.688], [4.676, 5.636, 22.204], [4.453, 6.727, 18.652], [-0.161, 2.026, 13.922], [6.393, 8.282, 17.773], [-0.328, 7.819, 16.462], [3.113, 3.381, 15.12], [4.213, 5.678, 16.909], [6.825, 6.065, 14.668], [6.142, 10.614, 15.361], [0.55, 0.443, 15.629], [1.415, 9.399, 18.195], [1.39, 6.125, 13.957], [3.005, 7.998, 14.081], [4.156, 1.903, 14.48], [4.638, 6.682, 12.981], [0.379, 5.535, 16.264], [1.175, 6.752, 18.525], [7.305, 8.067, 15.429], [1.174, 3.426, 15.062], [4.69, 1.604, 18.649], [8.595, 9.881, 15.458], [2.872, 1.57, 20.486], [3.308, 7.265, 16.436], [8.198, 1.776, 18.682]]}, "run_times": ["melt and quench of 2 cells with the learned potential PET-MAD, 64 runs (166 atoms): 2,450 to 6,468 s each on 4 vCPUs (AMD EPYC, Intel Xeon).", "r²SCAN relaxation, 128 runs (166 atoms): 124 to 1,191 s each on 16 vCPUs (AMD EPYC, Intel Xeon).", "HSE06 single point, 4 runs (166 atoms): 526 to 824 s each on 16 vCPUs (AMD EPYC, Intel Xeon)."]}